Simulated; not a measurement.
{"formula": "Au2ZnSn", "space_group": "P2_1/m", "property": "Bader charges", "method": {"name": "r²SCAN, with Bader's analysis of the density", "program": "our DFT code", "known_error": "In our tests on over 100 crystals, our DFT code's and VASP's mean charges of an element differed by 0.01 e in the median, and by about 0.3 e at most, in perchlorates, where our DFT code's match a calculation with all the electrons."}, "notes": ["Sites are numbered by element in the order of the structure's list, and are given only where an element's atoms differ by 0.05 e or more.", "A Bader charge is not an oxidation state: in a salt it's usually smaller, and in an alloy it also counts how the atoms share the space.", "Our own script averages the atoms' charges, and gives any maximum of the density on a bond between two like atoms of a non-metal or metalloid to those atoms.", "Electrons between the atoms, as in an electride, count as an atom's unless the density has a maximum there.", "The values leave out spin–orbit coupling."], "values": {"mean_charges_e": {"Au": -0.64, "Zn": 0.53, "Sn": 0.74}, "charges_of_unlike_sites_e": {"Au1": -0.54, "Au2": -0.73}, "mean_basin_volumes_Å3": {"Au": 22.1, "Zn": 12.5, "Sn": 20.3}}, "structure": {"cell": {"a": 5.53, "b": 3.86, "c": 7.564, "beta": 107.68}, "sites": [["Au", "2e", 0.0673, 0.25, 0.3722], ["Au", "2e", 0.6636, 0.25, 0.7981], ["Zn", "2e", 0.6134, 0.25, 0.4199], ["Sn", "2e", 0.2198, 0.25, 0.8962]], "relaxed_in": "r²SCAN", "starting_structure": "a calculated one from the Alexandria database"}, "ground_state": {"method": "r²SCAN", "program": "our DFT code", "energy_above_hull_meV_per_atom": 60, "magnetic_order": "none"}, "repeats": [{"of": "Bader's analysis", "report": ["The program critic2 divided VASP's r²SCAN density of our DFT code's structure among the atoms by Bader's method.", "Bader charges, in e, as each element's mean: Au −0.64, Zn +0.53 and Sn +0.75.", "Where an element's atoms differ, their charges by site are: Au1 −0.55 and Au2 −0.74."]}], "run_times": {"this_property": ["Our DFT code, r²SCAN single point with Bader charges (8 atoms, 560 k-points): 15 s on 16 vCPUs (AMD EPYC)."]}}